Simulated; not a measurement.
{"film": "amorphous In–Ga–Zn oxide (In:Ga:Zn = 1:3:6)", "defect": "an oxygen vacancy", "method": "Plane-wave PAW DFT in VASP 6.6.1, with the potentials In_d, Ga_d_GW, Zn, O and H, at 450 eV, in a periodic amorphous cell of about 72 metal atoms, made self-consistent at the one k-point (¼, ¼, ¼). Each run begins with a rough one in PBEsol, which in a charged cell gives a BRMIX warning, as it starts from neutral atoms. Every run is a single point at a structure that r²SCAN relaxed in our DFT code, in a cell that a learned potential had quenched. A defect's structure is a minimum from a search about one site. It needn't be the lowest there, nor its charge the stable one. The cell has one defect for about 100 O, and a uniform background cancels any charge. Its O are matched to the perfect film's by the least movement, which also names any vacant site, and a distance from the defect is from the nearest of that site and its H. r²SCAN and LAK are meta-GGAs, and HSE06 is a screened hybrid. A quadrupole coupling, as NMR sees it, is C_Q = eQV_zz/h, where V_zz is the largest principal value in size of the electric field gradient at the nucleus, with the atoms at rest and no spin. η is that tensor's asymmetry, from 0 to 1, and near 1 the sign of C_Q means little. Q is 2.85783 for ²H, −25.58 for ¹⁷O, 772 for ¹¹⁵In, 107 for ⁷¹Ga and 122 for ⁶⁷Zn, in mb (Pyykkö, Mol. Phys. 116, 1328, 2018), the last good to 8%. The cores are frozen, so their polarisation is left out. The atoms described are any H, any hydroxyl's O, the nearest metal to any H on metal and, where electrons are trapped, the nearby metal or pair of metals whose spheres gain most s electrons in r²SCAN. Beside an H, those must also match the metals that hold the electrons in our DFT code. If that leaves no O or no metal, the most changed one is added, which is that within 4 Å whose 1s level the defect moves most, up or down. In, Ga and Zn count as bonded to O within 2.65, 2.35 and 2.5 Å, and to H within 2.45, 2.2 and 2.25, and H to O within 1.3.", "film's_making": "The film is modelled by 8 cubic, periodic and stoichiometric cells of 154 atoms, with no surface and no hydrogen of their own. A learned potential cooled each from a melt, at 10 K/ps from 1,900 to 700 K, at no pressure. r²SCAN relaxed the cells to zero pressure, though a cube keeps a shear stress of about 1 GPa, and aged them: it put a vacancy (neutral, and +2) or a proton at each O, or a hydride beside each metal atom, relaxed, undid that and relaxed again, and kept any form that was over 0.04 eV lower with no O–O or metal–metal bond. A wider search can still find lower ones. A sputtered or ALD film isn't made so, and its structure may differ.", "known_errors": "Against PySCF's r²SCAN with all electrons in 11 small molecules, the gradients at In, Ga and Zn were on average 10 to 12% too small with the usual potentials, and 2 to 4% with semicore ones, which free the next s and p shells. With either they were about 4% too small at O, and 3% too large at H. In four cells of amorphous InGaZnO₄, semicore potentials raised In's by 10%, Ga's by 9% and Zn's by 4%. No value here is corrected for that. In five defects' cells with the usual potentials, a cutoff of 600 eV or four k-points moved an element's in r²SCAN by under 1% on average. No larger cell was tried, and no second code has repeated a film.", "lab_check": "Against seven measured couplings of Zn, Ga and O in crystalline oxides and hydroxides, r²SCAN's median miss was 20%, which misses our bar of 15%, LAK's 20% and HSE06's 18%. r²SCAN's were 20 to 26% too small at three Ga, 43% at the one Zn, and up to 17% too large at three O. With semicore potentials, which we tried afterwards, its median miss was 18%. We found none at In or H, or in a film.", "series": "Quadrupole couplings: oxygen vacancies in amorphous In–Ga–Zn oxide (In:Ga:Zn = 1:3:6)", "cell": {"name": "cell 6, site 124", "atoms_with_no_defect": "In7 Ga21 Zn42 O84", "side_Å": 12.43, "film's_density_g/cm³": 5.44}, "charge": "0", "metals_about_the_vacant_site_in_the_perfect_film": "GaZn2", "atoms_within_4_Å_of_the_defect_or_described_below,_by_their_numbers_in_this_cell,_xyz_in_Å": "the vacant site: 0.00 0.00 0.00; Zn 31: -0.99 0.33 0.78; Ga 7: 1.28 -0.83 0.53; O 132: -2.21 1.05 -0.58; O 114: 2.31 -0.35 -1.01; Ga 21: 2.02 1.42 -1.37; Zn 61: -1.30 1.11 -2.29; O 152: 1.71 2.45 0.14; O 141: 0.65 1.52 -2.58; O 74: -2.51 -1.06 1.52; O 99: 2.59 -0.25 1.87; O 77: -1.61 1.72 2.20; O 116: 1.78 -2.65 0.51; O 148: -0.42 -2.67 1.85; Zn 46: 2.26 1.68 1.86; O 117: -0.99 -0.63 -3.20; Zn 49: -1.32 -1.45 3.03; O 147: -1.66 -3.17 -0.95; Zn 39: -3.73 -0.02 0.02; Zn 40: 0.22 -3.73 -0.08; Zn 51: -2.20 -2.91 0.96; Zn 50: 0.82 -0.07 -3.73; Ga 14: -0.43 1.48 3.55; Zn 59: -0.93 -2.60 -2.81; Zn 48: 0.32 3.95 0.33", "nuclei": [{"nucleus": "¹⁷O of atom 99", "is": "the most changed O within 4 Å", "neighbours_(and_how_many_O_each_metal_has)": "Zn at 1.95 Å (4 O), Ga at 1.96 Å (3 O), Zn at 1.98 Å (4 O), In at 2.21 Å (5 O)", "from_the_defect_Å": 3.21, "in_the_perfect_film": "Ga at 1.85 Å (4 O), Zn at 1.90 Å (4 O), Zn at 1.91 Å (4 O)", "moved_from_there_Å": 0.19, "in_the_perfect_film_in_r²SCAN": {"C_Q_MHz": -3.16, "η": 0.73}, "C_Q_MHz": {"r²SCAN": 1.83, "LAK": 1.78, "HSE06": 1.88}, "η": {"r²SCAN": 0.93, "LAK": 0.91, "HSE06": 0.94}}, {"nucleus": "⁷¹Ga of atom 7", "is": "a metal with a share of the trapped electrons", "neighbours": "O at 1.89, 1.92 and 1.96 Å; nearest metal Zn at 2.56 Å", "from_the_defect_Å": 1.62, "in_the_perfect_film": "O at 1.82, 1.82, 1.85 and 1.91 Å; nearest metal Ga at 3.00 Å", "moved_from_there_Å": 0.31, "s_electrons_gained_in_r²SCAN": 0.11, "in_the_perfect_film_in_r²SCAN": {"C_Q_MHz": 18.3, "η": 0.81}, "C_Q_MHz": {"r²SCAN": -24.8, "LAK": -26.4, "HSE06": -26.0}, "η": {"r²SCAN": 0.28, "LAK": 0.27, "HSE06": 0.28}}, {"nucleus": "⁶⁷Zn of atom 31", "is": "a metal with a share of the trapped electrons", "neighbours": "O at 1.97, 2.08 and 2.19 Å; nearest metal Ga at 2.56 Å", "from_the_defect_Å": 1.3, "in_the_perfect_film": "O at 1.91, 1.95, 1.95 and 2.00 Å; nearest metal Zn at 2.68 Å", "moved_from_there_Å": 0.65, "s_electrons_gained_in_r²SCAN": 0.06, "in_the_perfect_film_in_r²SCAN": {"C_Q_MHz": -11.8, "η": 0.92}, "C_Q_MHz": {"r²SCAN": -21.7, "LAK": -23.0, "HSE06": -23.2}, "η": {"r²SCAN": 0.61, "LAK": 0.59, "HSE06": 0.59}}], "other_atoms_within_4_Å": {"columns": "the atom (and its neighbours), its distance from the defect in Å, C_Q in MHz in the perfect film in r²SCAN, the same here in r²SCAN, LAK and HSE06, and η here in r²SCAN", "rows": ["O 132 (Zn4) 2.52 -3.07 2.24 2.06 2.35 0.80", "O 114 (Ga2Zn) 2.55 4.03 4.82 4.49 5.04 0.14", "Ga 21 (4 O) 2.83 14.4 11.2 11.2 11.6 0.51", "Zn 61 (4 O) 2.86 20.0 -20.3 -20.6 -21.0 0.41", "O 152 (InGaZn2) 2.99 1.53 1.65 1.56 1.64 0.85", "O 141 (GaZn3) 3.06 -2.03 2.90 2.73 3.00 0.93", "O 74 (Zn5, was Zn4) 3.12 -1.26 1.19 1.20 1.19 0.81", "O 77 (InGaZn) 3.22 4.78 4.57 4.23 4.80 0.82", "O 116 (Ga2Zn2, was GaZn2) 3.23 4.88 2.64 2.49 2.73 0.88", "O 148 (GaZn3) 3.27 2.87 4.70 4.54 4.85 0.42", "Zn 46 (4 O) 3.37 19.4 18.0 18.3 18.3 0.73", "O 117 (Zn4) 3.41 -1.71 3.04 2.81 3.14 0.88", "Zn 49 (4 O) 3.61 15.4 -13.6 -13.7 -14.1 0.48", "O 147 (GaZn3) 3.71 5.78 5.72 5.36 5.94 0.57", "Zn 39 (4 O) 3.73 26.4 32.0 32.6 32.5 0.16", "Zn 40 (5 O) 3.74 18.0 21.7 22.2 22.0 0.67", "Zn 51 (4 O) 3.77 21.3 17.8 18.1 -18.3 0.99", "Zn 50 (4 O) 3.82 -15.6 -19.3 -19.6 -20.3 0.32", "Ga 14 (4 O) 3.87 16.4 17.2 17.3 17.9 0.93", "Zn 59 (4 O) 3.94 -25.2 -23.6 -23.8 -24.6 0.88", "Zn 48 (4 O) 3.97 47.2 46.8 48.0 46.8 0.27"]}, "run_times": ["r²SCAN ground state, with core levels and field gradients, in VASP, 2 runs (153 to 154 atoms): 434 to 533 s each on 16 vCPUs (Intel Xeon).", "LAK ground state, with core levels and field gradients, in VASP (153 atoms): 603 s on 16 vCPUs (AMD EPYC).", "HSE06 ground state, with core levels and field gradients, in VASP (153 atoms): 3,313 s on 16 vCPUs (AMD EPYC)."]}